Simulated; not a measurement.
{"formula": "Cu2CdSiSe2S2", "space_group": "C2", "property": "point defect", "of": {"defect": "Sm on Cd's site"}, "method": {"name": "r²SCAN supercell at one k-point, searched from several starting structures in PBEsol, corrected for its size, and set against HSE06's band edges, with the 4f electrons of Sm held in the core, as many as Sm³⁺ has", "program": "VASP 6.6.1, with our DFT code for the band edges and the permittivity, and pydefect 0.10.1 for the correction", "known_error": "This sort of defect wasn't checked systematically, but donors' levels deeper than 0.1 eV were 0.4 eV from measured ones on average, and anion vacancies' 0.6 eV; any level at which the 4f shell of Sm gains or loses an electron is missing, and so is any charge that needs one; formation energies were 0.5 eV off for Schottky and Frenkel pairs, nearly all in halides, and a like calculation of neutral oxygen vacancies was 0.8 eV off."}, "notes": ["Charges from +1 to −1 were calculated, in a supercell of 48 atoms whose images lie 10.3 Å apart. There, at one mean-value k-point, away from Γ, VASP relaxed twelve defect structures with PBEsol, and then, with r²SCAN, the best at each charge that the defect held. A relaxation stops, often at its first step in the second functional, once it is predicted to gain under 4 meV more in the first or 8 meV in the second, and that gain is counted. One that runs out of steps may have up to 50 meV left. The size correction (after Kumagai and Oba) uses a static permittivity of 9.6 to 10.7 by axis.", "Only the nearest neighbours are listed, so longer bonds may be left out.", "The remaining notes are on the crystal's structure and ground state.", "r²SCAN puts Cu's and Ag's filled d levels too high, so such a compound's gap is typically 0.6 to 1.1 eV too narrow, and can close."], "caution": "Some of these results are doubtful; see the notes after them.", "values": {"host_band_gap_eV": 1.86, "stable_charges": [1, 0], "transition_levels": [{"charges": "+1/0", "above_valence_band_eV": 1.84, "below_conduction_band_eV": 0.02, "kind": "shallow donor"}], "formation_energy_with_fermi_level_at_valence_band_top_eV": {"+1": 0.48, "0": 2.32, "-1": 4.37}, "formation_energy_with_fermi_level_in_mid_gap_eV": 1.41, "growth_for_these_energies": {"favours_the_defect": "most", "chemical_potentials_from_elements_at_0_K_eV": {"Sm": -4.78, "Cd": -0.9}, "in_equilibrium_with": ["the phases into which the crystal would decompose, in its place", "solid CdSe from the Materials Project", "solid Cu₄Si from our own calculations", "solid Cd₄SiSe₆ from the Materials Project", "solid Cu₅Si₂S₇ (structure by analogy)", "solid Cu₂CdSiSe₄ from the Materials Project", "solid Sm₃CuSiS₇ from the Materials Project"]}}, "structure": {"cell": {"a": 11.878, "b": 5.59, "c": 5.598, "beta": 117.18}, "sites": [["Cu", "4c", 0.2504, 0, 0.2791], ["Cd", "2a", 0, 0.4972, 0], ["Si", "2b", 0, 0.018, 0.5], ["Se", "4c", 0.1342, 0.7866, 0.8546], ["S", "4c", 0.1269, 0.2277, 0.4059]], "relaxed_in": "r²SCAN", "starting_structure": "a calculated one from the Open Quantum Materials Database"}, "ground_state": {"method": "r²SCAN", "program": "our DFT code", "energy_above_hull_meV_per_atom": 12, "magnetic_order": "none"}, "notes_on_the_results": {"notes": ["Aligned by the mean electrostatic potential, HSE06's valence-band top lies 0.65 eV below r²SCAN's, and its conduction-band bottom 0.13 eV above r²SCAN's, whose gap is 1.08 eV with the supercell's settings. Unless it is said below, a deep level stays put while those edges move, so its depth changes by that edge's shift.", "The level (+1/0) is shallow: no deeper state of its electron was found by a search that began in PBEsol, and a hydrogen-like model with a calculated band mass of 0.18 free-electron masses binds it by roughly 0.023 eV. No negative state was found to be stable in the gap (though the crossing (+1/−1) lies only 0.08 eV inside the conduction band).", "At a charge of +1, it has 2 S at 2.66 to 2.71 Å, 3 Se at 2.77 to 3.39 Å and 1 Cu at 3.23 Å, where Cd had 2 S at 2.56 Å and 2 Se at 2.65 Å, and lies 0.7 Å off the site.", "At a charge of −1 it or the atoms near it can rearrange, but the best such structure that was found misses being stable by 0.18 eV where it comes nearest: it has 2 S at 2.56 to 2.80 Å, 1 Si at 2.90 Å and 2 Se at 2.92 to 3.02 Å, where Cd had 2 S at 2.56 Å and 2 Se at 2.65 Å, and lies 0.8 Å off the site, and one S atom has moved 0.9 Å away from the defect's site.", "The competing phases have Sm only as trivalent, so a real phase with another valence could raise the defect's least cost. These energies put the crystal 12 meV per atom above its competing phases of other formulas, which is within the functional's error, so it is taken as level with them, which narrows the chemical potentials' range or fixes them.", "The 4f electrons of Sm are held in the core, so any band edge, level or trapping that they would bring is left out. At a charge of −1 the extra electrons spread widely from each of the search's usual starting structures that settled in PBEsol, whose conduction band lies too low. So four distorted starting structures were relaxed again at a k-point where that band lies 0.46 eV higher. The lowest structure that kept those electrons localised was relaxed in r²SCAN at the usual k-point, and kept them there too."]}, "run_times": {"this_property": ["Our DFT code, r²SCAN single point (8 atoms, 60 k-points): 9 s on 4 vCPUs (Intel Xeon 6975P-C).", "Our DFT code, HSE06 single point with band energies (8 atoms, 5×5×5 k-mesh, bands at 2 k-points): 2.1 min on 16 vCPUs (AMD EPYC).", "Our DFT code, r²SCAN single point with band energies (8 atoms, 128 k-points, bands at 4 k-points): 16 s on 4 vCPUs (AMD EPYC).", "Our DFT code, r²SCAN DFPT Γ-point phonons, permittivity and Born charges with their ground state (8 atoms, 128 k-points, 363-point k-mesh for the density and further k-points of its own for the field's response): 6.0 min on 4 vCPUs (Intel Xeon 6975P-C).", "pydefect, finite-size charge corrections, 14 runs: 2 to 4 s each on 4 vCPUs (AMD EPYC), summing to 41 s.", "Its runs, timed or not, include those on the perfect crystal, and any on an element, but not those behind its hull of competing phases."]}}